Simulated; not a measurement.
{"formula": "C2H8Li2N8O8", "space_group": "C2/c", "property": "orbital make-up of the electronic states", "method": {"name": "r²SCAN+rVV10, with Löwdin's projections of the states", "program": "our DFT code", "known_error": "In our tests on 61 crystals, our DFT code and VASP agreed within 0.05 eV on a centre and 1 point on a share nine times in ten, but another choice of orbitals often changes a share by 10 to 60% of itself, and typically moves a centre by 0.1 eV, or by 0.3 for an early metal's d and 0.7 for a metal's p."}, "notes": ["Our DFT code projects the states on free atoms' orbitals, made orthogonal by Löwdin's method, and our own script averages over energy, so counts and shares are approximate.", "A shell's centre is the mean energy of the middle 80% of its filled states, over all its element's atoms, and its marks are the means around their 10% and 90% points. Its count includes its share of the bonds, so a formally empty shell has one too.", "Energies are from the valence-band top, and states are counted down to −12 eV. A shell may have gaps between its marks, so its centre is a mean and needn't be a level. Weight in a distant band can pull a mark far out, and the centre too.", "The shares of the highest filled and the lowest empty state are means over any states that are degenerate with them. Those within 0.3 eV can differ, since a flatter band nearby can outweigh that state.", "The rest of the states lies in shells that aren't named, such as most elements' outer s, or in no orbital, as between the atoms. Most metals' empty p shells aren't projected on, so their neighbours' counts and shares take in part of that weight.", "The remaining notes are on the crystal's structure and ground state.", "The gap in r²SCAN+rVV10 is typically 20 to 30% too narrow, by our tests."], "caution": "Some of these results are doubtful; see the notes after them.", "structure": {"cell": {"a": 6.087, "b": 14.626, "c": 11.229, "beta": 101.27}, "sites": [["Li", "8f", 0.0833, 0.0284, 0.1339], ["C", "8f", 0.16, 0.2395, 0.188], ["O", "8f", 0.0934, 0.0892, 0.5404], ["O", "8f", 0.1047, 0.2999, 0.5497], ["O", "8f", 0.1148, 0.4017, 0.8943], ["O", "8f", 0.2241, 0.0097, 0.8147], ["N", "8f", 0.0615, 0.3196, 0.9048], ["N", "8f", 0.0764, 0.1597, 0.216], ["N", "8f", 0.0807, 0.321, 0.2208], ["N", "8f", 0.1672, 0.2483, 0.8711], ["H", "8f", 0.0079, 0.1372, 0.5708], ["H", "8f", 0.1463, 0.4722, 0.6515], ["H", "8f", 0.2186, 0.1215, 0.5169], ["H", "8f", 0.2141, 0.4285, 0.1883]], "relaxed_in": "r²SCAN+rVV10", "starting_structure": "a measured one from the Crystallography Open Database"}, "values": {"filled_shells": {"C 2p": {"electrons_per_atom": 1.9, "centre_eV": -7.25, "lower_mark_eV": -11.3, "upper_mark_eV": -1.9}, "O 2p": {"electrons_per_atom": 4.8, "centre_eV": -4.12, "lower_mark_eV": -8.4, "upper_mark_eV": -1.6}, "N 2p": {"electrons_per_atom": 2.9, "centre_eV": -5.29, "lower_mark_eV": -10.0, "upper_mark_eV": -1.1}, "H 1s": {"electrons_per_atom": 0.4, "centre_eV": -7.44, "lower_mark_eV": -8.6, "upper_mark_eV": -4.7}}, "shares_within_0.3_eV_of_the_valence_band_top_percent": {"N 2p": 63, "O 2p": 21, "C 2p": 6, "H 1s": 1, "the rest": 9}, "shares_within_0.3_eV_of_the_conduction_band_bottom_percent": {"N 2p": 95, "O 2p": 2, "the rest": 3}, "shares_of_the_highest_filled_state_percent": {"N 2p": 63, "O 2p": 29, "C 2p": 7, "the rest": 1}, "shares_of_the_lowest_empty_state_percent": {"N 2p": 95, "O 2p": 2, "the rest": 3}}, "ground_state": {"method": "r²SCAN+rVV10", "program": "our DFT code", "energy_above_hull_meV_per_atom": 416, "magnetic_order": "none"}, "notes_on_the_results": {"notes": ["What a shell has below the lowest energy that is counted, as in the 2s bands of N, O and F, is left out, so its count can be short. That limit may run through a band here, so the marks and centres of C 2p may depend on it."]}, "run_times": {"this_property": ["Our DFT code, r²SCAN+rVV10 single point with density of states (56 atoms, 75 k-points, 500-point k-mesh for the density of states): 93 s on 16 vCPUs (AMD EPYC)."]}}